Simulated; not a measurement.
{"material": "amorphous Sb₂₇Sn₈Se₆₅", "nominal_atomic_percent": {"Sb": 27.0, "Se": 65.0, "Sn": 8.0}, "how_its_cells_were_made": "A learned potential (a NEP) cooled 6 melts of about 100 atoms (starting temperature 1200 K) at 0.7 K/ps, under 0.3 GPa, and another, PET-MAD, annealed them. VASP, in r²SCAN+rVV10 without spin, then relaxed each glass's atoms and volume at 0 K. The melts were cooled under a load, which was chosen to bring six trial glasses near their measured densities. So fast a quench leaves more disorder than a real glass has, and the composition may really crystallise or unmix.", "cell": "Number 3 of 6. One cell's values scatter about the glass's.", "atoms_in_the_cell": {"Sb": 26, "Se": 63, "Sn": 8}, "structure": {"method": "A learned potential's quench, last relaxed in r²SCAN+rVV10 by our DFT code.", "cubic_cell_side_angstrom": 14.283, "positions_angstrom": {"Sb": [[6.55, 8.88, 13.75], [12.83, 9.94, 11.42], [12.87, 6.56, 3.14], [7.5, 0.31, 1.53], [2.63, 4.09, 4.46], [10.04, 10.0, 14.01], [0.82, 4.14, 14.07], [0.9, 3.6, 7.75], [4.14, 5.53, 8.85], [6.75, 8.6, 9.43], [9.34, 4.52, 3.29], [5.84, 7.11, 5.63], [3.67, 13.75, 1.26], [0.83, 9.05, 8.64], [9.93, 12.52, 3.73], [11.58, 6.07, 13.96], [0.2, 5.84, 10.76], [9.55, 6.6, 7.42], [3.64, 6.65, 12.76], [14.21, 1.48, 2.74], [2.29, 12.3, 11.67], [2.17, 8.25, 4.78], [14.11, 12.64, 0.78], [7.73, 1.34, 9.24], [13.53, 10.87, 4.65], [3.98, 1.52, 9.15]], "Se": [[10.09, 12.55, 0.23], [4.62, 2.59, 6.69], [13.32, 12.51, 11.76], [14.07, 7.51, 6.17], [11.99, 11.26, 2.64], [1.02, 6.7, 13.63], [4.02, 8.64, 0.28], [4.68, 12.2, 3.11], [10.42, 11.63, 6.12], [2.57, 4.41, 10.69], [8.0, 14.16, 11.5], [5.38, 13.68, 8.78], [5.93, 12.88, 0.1], [10.76, 7.38, 1.83], [7.3, 2.01, 13.81], [13.34, 3.95, 12.08], [9.93, 10.59, 11.44], [11.69, 1.69, 6.66], [5.7, 5.05, 3.95], [7.75, 13.99, 5.87], [13.13, 4.89, 8.6], [4.54, 10.96, 11.33], [2.32, 10.86, 7.46], [13.93, 0.88, 0.19], [3.84, 13.1, 5.1], [2.24, 5.83, 7.1], [6.55, 7.07, 11.97], [8.48, 7.39, 5.08], [2.29, 2.51, 2.37], [2.13, 6.33, 2.99], [11.91, 7.42, 10.57], [5.0, 8.73, 3.78], [3.51, 0.47, 12.03], [10.09, 3.98, 0.33], [6.12, 9.95, 6.98], [8.31, 3.85, 5.78], [12.58, 9.35, 13.93], [7.32, 6.14, 8.67], [2.31, 11.76, 0.04], [1.15, 9.49, 11.32], [12.24, 8.61, 5.16], [5.93, 2.87, 10.3], [9.97, 1.94, 2.92], [12.89, 10.44, 8.52], [7.69, 4.22, 0.21], [10.92, 1.28, 12.48], [9.58, 9.03, 8.26], [11.45, 5.07, 4.72], [0.19, 3.52, 5.26], [0.96, 13.31, 3.06], [10.67, 13.49, 9.21], [1.72, 12.88, 8.45], [13.93, 1.23, 9.63], [5.67, 1.71, 2.73], [4.36, 4.85, 0.19], [8.16, 10.71, 3.36], [7.4, 7.31, 1.32], [4.06, 8.06, 9.25], [9.6, 3.31, 9.56], [13.15, 4.25, 1.54], [10.04, 7.07, 11.92], [12.93, 14.08, 6.02], [0.92, 9.67, 3.03]], "Sn": [[8.45, 9.97, 5.93], [5.51, 0.78, 5.14], [4.94, 6.67, 2.04], [11.41, 1.62, 9.99], [9.41, 1.62, 5.4], [5.57, 13.31, 11.48], [10.75, 13.06, 11.98], [13.32, 13.17, 8.51]]}}, "density": {"method": "The volume that VASP's r²SCAN+rVV10 gave after the learned potential's quench.", "known_error": "It was about 4% under the measured density in 32 chalcogenide glasses and films.", "g_per_cm3": 5.18}, "thermal_conductivity": {"method": "Calculated by the harmonic theory of Allen and Feldman, in r²SCAN+rVV10 without spin, by our plane-wave PAW DFT code. That relaxed the cell's atoms again at its volume, to 0.003 eV/Å, and found its force constants by perturbation theory, at 300 eV and Γ. They were interpolated to 4×4×4 wavevectors. The long-ranged forces of the Born charges are left out in this cell, where the filled and empty levels at that k-point, which may be a defect's, lie within 0.5 eV, and the levels there are smeared by 0.05 eV. A mode's diffusivity sums its couplings to the others by the heat flux, and we gave that sum's delta function a Gaussian's standard deviation of 0.36 meV, which is four spacings of the lower half of the modes. The modes have Bose–Einstein statistics, and the structure is frozen at every temperature. Anharmonicity, the long free paths of sound waves, any electrons' heat and a film's interfaces are left out.", "known_error": "It usually reads low, and it failed its check on changes. For about 35 chalcogenide glasses and films at room temperature, it gave a median of about 0.75 of the measured value, and 0.6 to 1.15 for eight in ten. Most bulk selenides read about 0.7, as did Ge₂Sb₂Te₅, the best-measured film, while one laboratory's films and two Te-rich glasses mostly read high. It followed the changes among bulk Ge–Ga–Se glasses, but among like tellurides it did worse than assuming none. Other temperatures are unchecked, and many such glasses soften or crystallise below 600 K.", "at_300_k_w_per_m_k": 0.159, "along_x_y_and_z_at_300_k_w_per_m_k": [0.164, 0.13, 0.183], "by_temperature_w_per_m_k": {"100 K": 0.144, "150 K": 0.152, "200 K": 0.156, "250 K": 0.158, "300 K": 0.159, "400 K": 0.16, "500 K": 0.16, "600 K": 0.161}}, "run_times": ["r²SCAN+rVV10 relaxation, perturbation theory and Allen–Feldman sums in our DFT code (97 atoms): 836 s on 16 vCPUs (AMD EPYC)."]}